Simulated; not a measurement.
{"series": "Groups on a site of S, in monolayer WS₂ under 2% biaxial tension", "what_changes": "what is put in", "about": "These values are gathered from the members' own records, and the series may have further members that aren't given here. A pair of members is compared in the methods that have both. The methods disagree on it if two put it in opposite orders, each by more than any stated margin, and it's otherwise too close to tell if one is within that margin. Signs are counted likewise. A percentage is null where the mean size is within the margin. Agreement between methods doesn't show that they're right.", "quantities": [{"quantity": "the neutral defect's formation energy, with every element from its own phase, in eV", "methods_and_checks": ["Plane-wave DFT, of single defects or pairs in free-standing monolayers, in cells of 72 to 252 sites at Γ, with no spin–orbit coupling. Each charge's lowest shape and spin was searched for, and charged cells are corrected to a lone defect. HSE06, r²SCAN+rVV10 and rev-vdW-DF2 are relaxed on their own lattices. The screened hybrid, whose exact exchange follows the sheet's screening, is a single point on HSE06's structure. X_Y is X on a site of Y, v a vacancy, ad an adatom and i an interstitial. The levels missed their lab check, by about 15% of the gap against 12 that were measured on substrates, and ordered those no better than chance. HSE06's type of doping was right in 24 of 26 cases. No formation energy was checked against a measurement."], "members": [{"member": "CH_S", "note": "A carrier spreads over the cell, so this value depends on the cell's size. In r²SCAN+rVV10 it moves by +0.04 eV from Γ to the zone's boundary.", "HSE06": 2.74, "r²SCAN+rVV10": 2.53, "rev-vdW-DF2": 2.51}, {"member": "NH_S", "HSE06": 0.32, "r²SCAN+rVV10": 0.12, "rev-vdW-DF2": 0.17}], "agreement": {"margin": 0.1, "all methods": {"on_each_member's_sign": {"agree": 2, "disagree": 0}, "on_each_pair's_order": {"agree": 1, "disagree": 0}}, "r²SCAN+rVV10 against HSE06": {"on_each_member's_sign": {"agree": 2, "disagree": 0}, "on_each_pair's_order": {"agree": 1, "disagree": 0}, "mean_difference": -0.205, "mean_absolute_difference_as_percent_of_the_mean_size": 13.4, "mean_absolute_difference_in_changes_between_members_as_percent_of_their_mean_size": 0.4}, "rev-vdW-DF2 against HSE06": {"on_each_member's_sign": {"agree": 2, "disagree": 0}, "on_each_pair's_order": {"agree": 1, "disagree": 0}, "mean_difference": -0.19, "mean_absolute_difference_as_percent_of_the_mean_size": 12.4, "mean_absolute_difference_in_changes_between_members_as_percent_of_their_mean_size": 3.3}}}]}